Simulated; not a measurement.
{"formula": "Hg4Te3S", "space_group": "R3m", "property": "plasma frequency and Fermi velocity", "method": {"name": "r²SCAN+rVV10", "program": "The DFT code and BoltzTraP2 26.3.1", "known_error": "In our tests on 28 metals, its plasma frequencies missed the measured ones by 13% in the median and were mostly too high, most of all in the magnets Fe and FeSn, at 1.7 and 2.6 times the measured."}, "notes": ["BoltzTraP2 interpolated the bands from 4743 irreducible k-points. The sums over the Fermi surface are at 300 K, without spin–orbit coupling. The plasma frequency is Drude's, unscreened. All electrons are taken to have one mean free path λ, which isn't calculated. Correlations that make electrons heavier are left out."], "caution": "Some of these results are doubtful; see the notes after them.", "values": {"plasma_frequency_eV": 0.29, "rms_fermi_velocity_1e5_m_per_s": 2.06, "resistivity_times_mean_free_path_1e-16_ohm_m2": null, "lowest_plasma_frequency_eV": 0.19, "highest_plasma_frequency_eV": 0.33, "resistivity_times_mean_free_path_along_best_axis_1e-16_ohm_m2": null, "resistivity_times_mean_free_path_along_worst_axis_1e-16_ohm_m2": null}, "structure": {"cell": {"a": 4.507, "c": 44.152}, "sites": [["Hg", "3a", 0, 0, 0], ["Hg", "3a", 0, 0, 0.2458], ["Hg", "3a", 0, 0, 0.492], ["Hg", "3a", 0, 0, 0.7386], ["Te", "3a", 0, 0, 0.1824], ["Te", "3a", 0, 0, 0.4287], ["Te", "3a", 0, 0, 0.9359], ["S", "3a", 0, 0, 0.6809]], "relaxed_in": "r²SCAN+rVV10", "starting_structure": "a calculated one from the Alexandria database"}, "ground_state": {"method": "r²SCAN+rVV10", "program": "dft", "energy_above_hull_meV_per_atom": 41, "magnetic_order": "none"}, "notes_on_the_results": {"notes": ["The plasma frequency is 0.33 eV in the ab plane and 0.19 along c, with a root mean square of 0.29. On their own k-mesh, these sums have 0.025 states per eV and atom at the Fermi level.", "The resistivity times λ is 1000 × 10⁻¹⁶ Ω m² in the ab plane and 3600 along c, with a harmonic mean of 1300. A product of over 999 isn't given as a value, since it is only rough, and the k-mesh's noise can make it far too low.", "A plasma frequency under 0.2 eV may be mostly the k-mesh's noise.", "In this method it has few carriers, whose number rests on a slight overlap of the bands, so these figures are only rough.", "The remaining notes are on the crystal's structure and ground state.", "The ground state's bands, in r²SCAN+rVV10, touch or overlap only slightly, and that functional can close a real gap."]}, "run_times": {"this_property": ["r²SCAN+rVV10 single point with band energies, 12 runs (8 atoms, 196 k-points): from 12 s (bands at 48 k-points) to 2.5 min (bands at 2,371 k-points) on 16 vCPUs, summing to 10 min.", "BoltzTraP2, band interpolation and Boltzmann transport, 5 runs (8 atoms, 5 bands): from 2 s (198 irreducible k-points) to 12 s (1,456 irreducible k-points) on 4 vCPUs (Intel Xeon), summing to 23 s.", "BoltzTraP2, band interpolation and Boltzmann transport (8 atoms, 5 bands, 4,743 irreducible k-points): 2.2 min on 32 vCPUs (AMD EPYC).", "Together these used 3.9 vCPU-hours."]}}